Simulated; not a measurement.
{"formula": "C24H12Br2O6", "space_group": "P-1", "property": "spin–orbit splittings at the band edges", "method": {"name": "r²SCAN with spin–orbit coupling", "program": "dft", "known_error": "In our tests on 11 semiconductors with no atom heavier than tellurium, r²SCAN's split-off energies were typically 5% under the measured ones (in Carrier and Wei, arXiv:cond-mat/0403409), while its gaps are usually too narrow, and its spin splittings have had only one test against measurement (Sakano et al., arXiv:1205.3005)."}, "notes": ["The bands, and so the gap, were made self-consistent with spin–orbit coupling, with no atom moved.", "The crystal has an inversion, which with time reversal keeps every level twofold, so no band's spins are split.", "Coordinates of k are in the reciprocal axes of the conventional cell.", "The remaining notes are on the crystal's structure and ground state.", "In a crystal of molecules, the gap in r²SCAN+rVV10 was typically 35 to 45% narrower than by G₀W₀ in our tests."], "structure": {"cell": {"a": 6.516, "b": 7.275, "c": 11.81, "alpha": 72.85, "beta": 82.45, "gamma": 65.58}, "sites": [["C", "2i", 0.024, 0.0147, 0.1381], ["C", "2i", 0.1705, 0.2005, 0.4114], ["C", "2i", 0.1501, 0.1489, 0.727], ["C", "2i", 0.1714, 0.8333, 0.8382], ["C", "2i", 0.1477, 0.4851, 0.8746], ["C", "2i", 0.2434, 0.6083, 0.8927], ["C", "2i", 0.2879, 0.9413, 0.7489], ["C", "2i", 0.3537, 0.0522, 0.3758], ["C", "2i", 0.3828, 0.3578, 0.3049], ["C", "2i", 0.4252, 0.4714, 0.9752], ["C", "2i", 0.4226, 0.2769, 0.9984], ["C", "2i", 0.4964, 0.1516, 0.3064], ["H", "2i", 0.0227, 0.1976, 0.4636], ["H", "2i", 0.0069, 0.5173, 0.8225], ["H", "2i", 0.1601, 0.0192, 0.0766], ["H", "2i", 0.1603, 0.2884, 0.6673], ["H", "2i", 0.4178, 0.4951, 0.2643], ["H", "2i", 0.4788, 0.8738, 0.9448], ["O", "2i", 0.0387, 0.8225, 0.2044], ["O", "2i", 0.1868, 0.3891, 0.3682], ["O", "2i", 0.2554, 0.2832, 0.9377], ["Br", "2i", 0.3978, 0.7702, 0.4097]], "relaxed_in": "r²SCAN+rVV10", "starting_structure": "a measured one from the Crystallography Open Database"}, "values": {"r²SCAN_gap_without_the_coupling_eV": 3.7, "r²SCAN_gap_with_the_coupling_eV": 3.7, "valence_top_at": "near k = (0.08, 0.08, 0.08)", "conduction_bottom_at": "zone-boundary point k = (0.5, 0, 0.5)", "valence_spin_splitting_meV": 0, "valence_spin_splitting_coefficient_α_eV_Å": 0, "conduction_spin_splitting_meV": 0, "conduction_spin_splitting_coefficient_α_eV_Å": 0}, "ground_state": {"method": "r²SCAN+rVV10", "program": "dft", "energy_above_hull_meV_per_atom": 394, "magnetic_order": "none"}, "notes_on_the_results": {"notes": ["Without the coupling, neither edge is a threefold level that lies clear of the other bands, so no split-off energy is given."]}, "run_times": {"this_property": ["r²SCAN single point, 2 runs (44 atoms): 6 s (24 k-points) and 11 s (90 k-points) on 16 vCPUs (AMD EPYC).", "r²SCAN single point with band energies, 3 runs (44 atoms, 24 k-points): from 8 s (bands at 15 k-points) to 27 s (bands at 112 k-points) on 16 vCPUs (AMD EPYC), summing to 45 s.", "r²SCAN+SOC single point with band energies (44 atoms, 24 k-points, with a search for the band edges over many further k-points): 21 s on 16 vCPUs (AMD EPYC).", "Together these used 22 vCPU-minutes."]}}